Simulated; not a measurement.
{"formula": "Sc3Zr3RuTe2", "space_group": "P-62m", "property": "relaxed structure and formation energy", "method": {"name": "r²SCAN", "program": "dft", "known_error": "On compounds other than oxides and halides in our tests, it missed measured formation enthalpies by 0.06 eV per atom and volumes by 1.6% on average. Its competing phases and elements may have used any of our builds. Put on one zero, their energies agreed within 0.13 meV per atom in nine of ten, but about one magnetic run in fifty ended in another state."}, "notes": ["A learned potential took the relaxation's first steps, and DFT finished it. No distortion of lower symmetry was looked for, except any that an order of spins or orbitals brings, so the crystal may be unstable against one.", "The values with spin–orbit coupling rest on a further run, with no atom moved. All the others leave it out.", "The hull is built from a list of measured and predicted phases of these elements, in the same method. Most of those were relaxed by a learned potential and then loosely by DFT, which in a few left the potential's cell as it was.", "In our tests the cohesive energies of 22 transition metals missed by 0.4 eV per atom on average, and a compound carries its elements' errors in proportion.", "The states at the Fermi level are averaged over about 0.1 eV.", "Our list of phases has no other structure of this formula, so none was compared."], "structure": {"cell": {"a": 7.881, "c": 3.685}, "sites": [["Sc", "3f", 0.3978, 0, 0], ["Zr", "3g", 0.7553, 0, 0.5], ["Ru", "1a", 0, 0, 0], ["Te", "2d", "1/3", "2/3", 0.5]], "relaxed_in": "r²SCAN", "before_relaxation": {"source": "a calculated one from the Open Quantum Materials Database", "space_group": "P-62m", "cell": {"a": 7.898, "c": 3.658}, "sites": [["Sc", "3f", 0.3973, 0, 0], ["Zr", "3g", 0.7525, 0, 0.5], ["Ru", "1a", 0, 0, 0], ["Te", "2d", "1/3", "2/3", 0.5]]}}, "values": {"formation_energy_eV_per_atom": -0.733, "energy_above_hull_meV_per_atom": 38, "cohesive_energy_eV_per_atom": 5.18, "band_gap_eV": 0.0, "states_at_fermi_level_per_eV_per_atom": 0.89, "unenhanced_sommerfeld_coefficient_mJ_per_K2_per_mol_of_atoms": 2.1, "density_g_per_cm3": 6.41, "volume_Å3_per_atom": 22.03, "magnetic_order": "none", "formation_energy_with_spin_orbit_eV_per_atom": -0.728, "band_gap_with_spin_orbit_eV": 0.0, "states_at_fermi_level_with_spin_orbit_per_eV_per_atom": 0.89, "dimensions_of_bonding": 3, "is_polar": false, "nearest_neighbours_Å": {"Zr–Ru": 2.67, "Sc–Te": 3.04}, "neighbours": {"Sc": "4 Te at 3.04 Å, 1 Ru at 3.13 Å, 6 Zr (4 at 3.30 and 2 at 3.37 Å) and 2 Sc at 3.69 Å", "Zr": "2 Ru at 2.67 Å (87° apart), 2 Te at 3.04 Å, 6 Sc (4 at 3.30 and 2 at 3.37 Å) and 4 Zr (2 at 3.34 and 2 at 3.69 Å)", "Ru": "6 Zr at 2.67 Å and 3 Sc at 3.13 Å", "Te": "6 Sc at 3.04 Å and 3 Zr at 3.04 Å"}, "shortest_distances_of_other_pairs_Å": {"Ru–Ru": 3.69}, "lowest_mixture_of_other_formulas": [{"formula": "ScTe", "space_group": "P6_3/mmc", "share_of_atoms": 0.319, "formation_energy_eV_per_atom": -1.342, "structure_is_from": "the Materials Project"}, {"formula": "ScZr8", "space_group": "P6/mmm", "share_of_atoms": 0.271, "formation_energy_eV_per_atom": -0.02, "structure_is_by_analogy": true}, {"formula": "ScZr5Ru6", "space_group": "Cmmm", "share_of_atoms": 0.222, "formation_energy_eV_per_atom": -0.735, "structure_is_from": "Alexandria"}, {"formula": "Sc2Te", "space_group": "Pnma", "share_of_atoms": 0.188, "formation_energy_eV_per_atom": -0.924, "structure_is_from": "the Materials Project"}], "energy_above_that_mixture_meV_per_atom": 38}, "notes_on_the_results": {"notes": ["Through its 4 Te, Sc shares edges with 6 Sc, and corners with 8 Sc (Sc–Te–Sc 133°). That count leaves out Zr and Ru.", "The formation energy is relative to hcp Sc (ferromagnetic in r²SCAN, unlike the real metal; the moments lower that metal by about 40 meV per Sc atom), ω-Zr (lower in r²SCAN than its usual form), hcp Ru and trigonal Te.", "No lower state came from starting with parallel or opposed spins."]}, "run_times": {"relaxation_and_ground_state": ["The learned potential PET-MAD, first guess at the structure, which DFT may not use (9 atoms): 16 s on 4 vCPUs (AMD EPYC).", "r²SCAN single point, 13 runs (9 atoms): from 14 s (250 k-points, light settings) to 45 s (250 k-points, spin-polarised, light settings) on 4 vCPUs (AMD EPYC), summing to 5.8 min.", "r²SCAN single point, 5 runs (18 atoms, spin-polarised, light settings): from 15 s (5×5×5 k-mesh) to 38 s (180 k-points) on 16 vCPUs (AMD EPYC), summing to 2.2 min.", "r²SCAN relaxation (9 atoms, 250 k-points, 4 steps): 20 s on 4 vCPUs (AMD EPYC).", "r²SCAN single point with band energies (9 atoms, 275 k-points, bands at 132 k-points): 11 s on 16 vCPUs (AMD EPYC).", "r²SCAN single point with density of states (9 atoms, 128 k-points, 1,024-point k-mesh for the density of states): 20 s on 4 vCPUs (AMD EPYC).", "r²SCAN+SOC single point with density of states (9 atoms, 128 k-points, 1,024-point k-mesh for the density of states): 25 s on 16 vCPUs (AMD EPYC).", "Together these used 71 vCPU-minutes."]}}